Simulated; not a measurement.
{"formula": "Pr4Pd10In21", "space_group": "C2/m", "property": "electric field gradients and quadrupole couplings", "method": {"name": "r²SCAN", "program": "our DFT code", "known_error": "In our tests on 74 crystals, 83 quadrupole couplings of various elements lay typically 10% from the measured ones, and within 25% four times in five, though small ones can be far off."}, "notes": ["The gradients are for atoms at rest. Vzz is the tensor's principal value of largest size. A coupling is the size of eQVzz/h, for the isotope's tabulated quadrupole moment Q (Stone, IAEA, INDC(NDS)-0833, 2021). A site's number counts its element's sites in the structure's order.", "Spin–orbit coupling is left out, which can move the gradients at and beside In. In our tests it moved some heavy elements' by next to nothing, and Bi's in Bi₂Se₃ by over half.", "In our tests on five metals of lanthanides with 4f in the core, each relaxed in both codes, our DFT code's and VASP's gradients at atoms other than the lanthanide and Pt differed by up to a quarter, and small ones and their asymmetries by more.", "Any hyperfine field from the 4f moments of Pr is left out.", "The remaining notes are on the crystal's structure and ground state.", "Pr is calculated as trivalent, with its 4f electrons held in the core, so their moment and levels are left out. Its PAW file is pslibrary's, regenerated with an added f projector that was set by agreement with VASP."], "caution": "Some of these results are doubtful; see the notes after them.", "values": {"sites": {"Pr1": {"Vzz_1e21_V_per_m2": null}, "Pr2": {"Vzz_1e21_V_per_m2": null}, "Pd1": {"Vzz_1e21_V_per_m2": -2.63, "asymmetry": 0.49, "isotope": "105Pd", "quadrupole_coupling_size_MHz": 42.0, "highest_NQR_line_MHz": 12.1}, "Pd2": {"Vzz_1e21_V_per_m2": -1.17, "asymmetry": 0.76, "isotope": "105Pd", "quadrupole_coupling_size_MHz": 18.6, "highest_NQR_line_MHz": 5.12}, "Pd3": {"Vzz_1e21_V_per_m2": -1.5, "asymmetry": 0.81, "isotope": "105Pd", "quadrupole_coupling_size_MHz": 23.9, "highest_NQR_line_MHz": 6.53}, "Pd4": {"Vzz_1e21_V_per_m2": null}, "Pd5": {"Vzz_1e21_V_per_m2": null}, "In1": {"Vzz_1e21_V_per_m2": 10.2, "asymmetry": 0.39, "Vzz_axis": "at 86° to its shortest bond (to Pd)", "isotope": "115In", "quadrupole_coupling_size_MHz": 190, "highest_NQR_line_MHz": 31.3}, "In2": {"Vzz_1e21_V_per_m2": -5.56, "asymmetry": 0.9, "Vzz_axis": "towards a neighbouring In", "isotope": "115In", "quadrupole_coupling_size_MHz": 104, "highest_NQR_line_MHz": 16.1}, "In3": {"Vzz_1e21_V_per_m2": -9.45, "asymmetry": 0.67, "Vzz_axis": "towards a neighbouring Pd", "isotope": "115In", "quadrupole_coupling_size_MHz": 176, "highest_NQR_line_MHz": 28.3}, "In4": {"Vzz_1e21_V_per_m2": 5.14, "asymmetry": 0.75, "Vzz_axis": "at 55° to its shortest bond (to Pd)", "isotope": "115In", "quadrupole_coupling_size_MHz": 96.0, "highest_NQR_line_MHz": 15.2}, "In5": {"Vzz_1e21_V_per_m2": -5.06, "asymmetry": 0.94, "Vzz_axis": "at 36° to its shortest bond (to Pd)", "isotope": "115In", "quadrupole_coupling_size_MHz": 94.5, "highest_NQR_line_MHz": 14.6}, "In6": {"Vzz_1e21_V_per_m2": 8.26, "asymmetry": 0.59, "Vzz_axis": "along a", "isotope": "115In", "quadrupole_coupling_size_MHz": 154, "highest_NQR_line_MHz": 25.0}, "In7": {"Vzz_1e21_V_per_m2": 9.77, "asymmetry": 0.39, "Vzz_axis": "at 88° to its shortest bond (to Pd)", "isotope": "115In", "quadrupole_coupling_size_MHz": 182, "highest_NQR_line_MHz": 30.0}, "In8": {"Vzz_1e21_V_per_m2": 3.67, "asymmetry": 0.53, "Vzz_axis": "at 27° to its shortest bond (to Pd)", "isotope": "115In", "quadrupole_coupling_size_MHz": 68.5, "highest_NQR_line_MHz": 11.2}, "In9": {"Vzz_1e21_V_per_m2": -16.6, "asymmetry": 0.86, "Vzz_axis": "towards a neighbouring Pd", "isotope": "115In", "quadrupole_coupling_size_MHz": 310, "highest_NQR_line_MHz": 48.5}, "In10": {"Vzz_1e21_V_per_m2": 5.38, "asymmetry": 0.1, "Vzz_axis": "towards a neighbouring Pd", "isotope": "115In", "quadrupole_coupling_size_MHz": 101, "highest_NQR_line_MHz": 16.7}, "In11": {"Vzz_1e21_V_per_m2": -1.07, "asymmetry": 0.13, "Vzz_axis": "at 46° to its shortest bond (to Pd)", "isotope": "115In", "quadrupole_coupling_size_MHz": 20.1, "highest_NQR_line_MHz": 3.34}}}, "structure": {"cell": {"a": 23.33, "b": 4.536, "c": 17.3, "beta": 124.67}, "sites": [["Pr", "4i", 0.2707, 0, 0.6752], ["Pr", "4i", 0.3784, 0, 0.1676], ["Pd", "4i", 0.0047, 0, 0.686], ["Pd", "4i", 0.1538, 0, 0.3889], ["Pd", "4i", 0.2504, 0, 0.8852], ["Pd", "4i", 0.365, 0, 0.3947], ["Pd", "4i", 0.4755, 0, 0.8896], ["In", "2a", 0, 0, 0], ["In", "4i", 0.0418, 0, 0.8678], ["In", "4i", 0.1016, 0, 0.4978], ["In", "4i", 0.1153, 0, 0.2052], ["In", "4i", 0.1294, 0, 0.6976], ["In", "4i", 0.2017, 0, 0.0008], ["In", "4i", 0.25, 0, 0.2064], ["In", "4i", 0.2988, 0, 0.4957], ["In", "4i", 0.3842, 0, 0.9476], ["In", "4i", 0.4357, 0, 0.7031], ["In", "4i", 0.491, 0, 0.4073]], "relaxed_in": "r²SCAN", "starting_structure": "a measured one from the Crystallography Open Database"}, "ground_state": {"method": "r²SCAN", "program": "our DFT code", "energy_above_hull_meV_per_atom": 0, "magnetic_order_without_4f_moments": "none"}, "notes_on_the_results": {"notes": ["In 10²¹ V/m², Vzz comes out as +7.35 (asymmetry 0.58) at Pr1 and +9.49 (asymmetry 0.42) at Pr2. That isn't given as a value, since the 4f electrons are frozen as a round shell, which leaves out their own gradient.", "In 10²¹ V/m², Vzz comes out as +1.26 (asymmetry 0.56) at Pd4 and −0.77 (asymmetry 0.60) at Pd5. That isn't given as a value, since it changes much with the k-points.", "At In8, a coarser mesh of k-points changes the gradient by 6%.", "At In11, a coarser mesh of k-points changes the gradient by 25%.", "By Löwdin's projections, In1's p orbital along the axis of Vzz holds 0.64 electrons, and the two across it 0.75 each on average; In7's p orbital along the axis of Vzz holds 0.63 electrons, and the two across it 0.75 each on average; In9's p orbital along the axis of Vzz holds 0.75 electrons, and the two across it 0.56 each on average. These counts move charge from anions to cations, so they compare only between sites with like neighbours, and to about 0.03 electron. In our tests an imbalance of under 0.2 electron followed the gradient poorly.", "The gradient at Pd1, Pd2 and Pd3 is what is left of large parts that cancel. In our repeats of gradients over 0.3 × 10²¹ V/m² that passed our other checks, our DFT code's and VASP's sizes differed by over a quarter at 3 of 36 sites of Pd and 12 of 55 of Pt.", "At Pd1, Pd2 and Pd3, a coarser mesh of k-points may change the gradient by up to a quarter, or by 0.04 × 10²¹ V/m² where it is small.", "Where the asymmetry is near 1, Vzz's sign and axis say little."]}, "run_times": {"this_property": ["Our DFT code, r²SCAN single point with electric field gradients, 2 runs (35 atoms): 32 s (81 k-points) and 2.6 min (144 k-points) on 16 vCPUs.", "Our DFT code, r²SCAN single point (35 atoms, 135 k-points): 1.7 min on 16 vCPUs (AMD EPYC).", "Together these used 77 vCPU-minutes."]}}